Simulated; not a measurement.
{"formula": "K2CrH5", "space_group": "P4/mmm", "property": "magnetocrystalline anisotropy and orbital moments", "method": {"name": "r²SCAN with spin–orbit coupling, in the projected form, by second variation", "program": "dft", "known_error": "On insulators with first-row d³ or high-spin d⁵ ions in our tests, it missed the measured anisotropy by up to 0.35 meV per magnetic atom. On eight of those in the DFT code, second variation missed by up to 0.13 meV, which was half of that crystal's measured value, and gave the wrong sign for one with a tiny anisotropy. r²SCAN has no unique form for spins that can tilt. On 60 random magnets with small cells, in the DFT code but with older PAW data and coarser k-meshes, the spin–orbit part in its multicollinear form, which we trust less, differed from the projected form's by a median of 21%, and had the other sign for 6. In the projected form, second variation came within 10% of self-consistent runs for 56 of the 58 of those that had both."}, "notes": ["The anisotropy is for 0 K, and includes the dipolar energy. We haven't tested the orbital moments against measurements.", "The remaining notes are on the crystal's structure and ground state.", "r²SCAN can choose the wrong magnetic order, or give one to a crystal that really has none."], "caution": "Some of these results are doubtful; see the notes after them.", "values": {"anisotropy_constant_MJ_per_m3": -0.039, "anisotropy_energy_meV_per_magnetic_atom": -0.031, "easy_plane_at_right_angles_to": "c", "direction_is_clear_of_the_known_error": false, "orbital_moments_μB": {"spins along c": {"Cr": -0.011}, "spins along a": {"Cr": -0.017}}}, "structure": {"cell": {"a": 5.992, "c": 3.56}, "sites": [["K", "2e", 0, 0.5, 0.5], ["Cr", "1a", 0, 0, 0], ["H", "1b", 0, 0, 0.5], ["H", "4j", 0.2044, 0.2044, 0]], "relaxed_in": "r²SCAN", "starting_structure": "a calculated one, made by putting other elements into a structure from the Materials Project or the Crystallography Open Database and relaxing it with the learned potential PET-OMat"}, "ground_state": {"method": "r²SCAN", "program": "dft", "energy_above_hull_meV_per_atom": 0, "magnetic_order": "antiferromagnetic"}, "notes_on_the_results": {"notes": ["In the calculated order, spins are opposed in all of the Cr–Cr pairs at 3.56 Å. The real crystal's pattern can be another.", "Spin–orbit coupling is added to the collinear state by second variation. In r²SCAN the spin moments within atomic spheres are Cr ±2.16 μB. Without spin–orbit coupling, and on a rough k-mesh, the gap is about 2.8 eV.", "The spins come out lying in the plane at right angles to c. Along c they cost 0.0311 meV per magnetic atom more, so K = −0.0390 MJ/m³. K is less than semilocal functionals usually miss by in an insulator, so which direction is easier isn't settled.", "In meV per magnetic atom, the energy along a less that along c is made of −0.0080 from spin–orbit coupling in second variation and −0.0231 from the dipolar fields between the atoms (without a sample's shape). Half the change in each element's spin–orbit energy is K +0.0001, Cr −0.0087, H +0.0000. That splits what two elements cause together equally between them, and would add up to the first part if second order were exact.", "Orbital moments are means over a site's atoms, projected on orthogonalised (Löwdin) atomic orbitals, in second variation, and positive where parallel to the atom's spin.", "The dipolar part is summed over the spin density of the run without spin–orbit coupling. It leaves out each atom's field on itself, taking an atom to be all the points that lie nearest to it. With touching spheres as the atoms, it would be −0.0192 meV per magnetic atom, in place of −0.0231.", "In its projected form, r²SCAN sees the spin density only along the direction that is being tested, so a tilt of the spins away from that direction has no exchange field.", "The finest k-mesh has 256 points, with a smearing of 0.05 eV. The directions are compared by their free energies at that smearing. The PAW data and the cutoff, of 561 eV, are the defaults of the DFT code.", "The remaining notes are on the crystal's structure and ground state.", "Without a U, the gap in r²SCAN of a compound with moments on an open d shell can be several times too narrow."]}, "run_times": {"this_property": ["r²SCAN single point (16 atoms, 32 k-points, spin-polarised): 11 s on 4 vCPUs (Intel Xeon).", "NumPy and SciPy, dipolar sum over the spin density: 10 s on 4 vCPUs (Intel Xeon).", "r²SCAN single point with force-theorem magnetic anisotropy, continued from the converged state, 2 runs (16 atoms, 32 k-points, spin-polarised): 32 s and 79 s (256-point k-mesh for the non-self-consistent bands) on 4 vCPUs (Intel Xeon).", "Together these used 8.8 vCPU-minutes."]}}